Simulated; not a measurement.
{"material": "amorphous SiO₂/largely crystalline HfO₂ with an oxide layer of 75% Nb and 25% Dy", "family": "dipole layers between amorphous silica and largely crystalline hafnia", "design": {"dopant": "Dy", "codopant": "Nb", "share": 75}, "added_cations_1e14_per_cm2": {"Dy": 1.81, "Nb": 5.44}, "method": "Learned potentials made this structure. NEP89 quenched the two films, and PET-MAD relaxed them, and then, with every mass set to 25 u, melted the middle of the stack at 5000 K, held it at 3200 K for 4.5 ps, cooled it to 1400 K in 9 ps and then to 100 K, and relaxed it. r²SCAN in our DFT code at 500 eV (PAW, Γ point, dipole correction) then relaxed it for up to 12 steps, towards 0.12 eV/Å. Atoms tagged 0 stayed where the potentials put them, and those tagged 2 moved as one body. The undoped stacks' and crystalline oxides' values were calculated beforehand in our DFT code, with the same PAW files. A threshold shift is the vacuum step of a blank, which is the same stack with a layer of HfO₂, less this stack's. The learned potential is poor for open 4f shells, so it melted Y in place of Dy, and only the DFT relaxation tells the two apart. There Dy is trivalent, with its 4f electrons held in the core, so their levels are left out of the gap.", "check_against_measurements": "This method missed its check: for six elements, differences between mean shifts were 0.32 V off, where 0.25 was allowed and predicting no change gives 0.44. That supports a large change's direction, and not its size. The other quantities are unchecked. Measured with Dy alone, in other stacks: about −0.25 V from a 1 nm cap, of which an unknown share reached the interface (Van Elshocht et al., Journal of Vacuum Science and Technology B 27, 209, 2009). No measured shift was compared for Nb.", "limits": "There is no silicon channel, gate metal or fixed charge, and the layer was put at the interface by hand. The potentials have no explicit long-range electrostatics. PET-MAD's energies favour large dipoles more than r²SCAN's do, so it probably exaggerates differences between layers. The slab's free faces can set its gap. The melt's height is fixed by an assumed volume for each oxide, which the added thickness mostly repeats.", "note": "This is one small glass. Its step scatters from glass to glass by 0.6 to 1.2 V, depending on the layer, so only the mean of many is a prediction. A state's shares are as our DFT code divides it among the atoms, and another division would give other shares.", "caution": "Some of these results are doubtful; see the notes after them.", "zero_of_the_shifts": "The blank only adds HfO₂ to HfO₂, which should shift nothing, yet its vacuum step lies 0.26 ± 0.05 V from that of the stack with no layer, for an unknown cause. So the zero of these shifts is unsure by about that much, and those from the blank were mostly more negative than the measured ones. This layer's mean shift is negative from the blank and positive from the stack with no layer, so the calculation doesn't show which way it moves a threshold.", "threshold_shift_of_all_cells_V": {"mean": -0.151, "standard_error": 0.07, "cells": 128, "mean_from_the_stack_with_no_layer": 0.113}, "r2SCAN": {"vacuum_step_hafnia_less_silica_eV": -0.447, "slab_gap_eV": 2.659, "highest_filled_state_shares": {"Si": 0.0, "O": 0.94, "Hf": 0.02, "Dy": 0.0, "Nb": 0.02}, "lowest_empty_state_shares": {"Si": 0.03, "O": 0.31, "Hf": 0.0, "Dy": 0.0, "Nb": 0.66}, "threshold_shift_V": -1.419, "largest_force_left_eV_per_angstrom": 0.117, "dopants": {"Dy": {"effective_coordination_number": 5.72, "oxygen_bond_angstrom": 2.297, "share_of_its_oxygens_on_Si": 0.18, "share_of_its_oxygens_on_Hf": 0.45}, "Nb": {"effective_coordination_number": 4.79, "oxygen_bond_angstrom": 1.93, "share_of_its_oxygens_on_Si": 0.42, "share_of_its_oxygens_on_Hf": 0.29}}, "Si_O_Si_bridges": 42, "oxygens_on_one_Si": 12, "O_O_bonds": 0}, "structure_from_the_learned_potentials": {"cell_angstrom": [10.5, 10.5, 30.0], "elements": "Si O O O O Si O Si O O O O O O O O Si O O O O Si Si O Si Si Si Si O O O O O O O O O Si O O O Si Si O O O Si O Si Si Si Si O O Si O O O O O O O Si Si O O Si Si O Si O O O O O O O Hf O O O O O O Hf Hf Hf Hf Hf Hf Hf O O Hf Hf Hf Hf Hf Hf Hf Hf Hf Hf O O O O O Hf O O O Hf O O Hf O O O O O O O O O O O O O Hf O O Hf O O O O O Hf O O O O O Dy O O O Nb O O Nb Dy O O O O Nb Nb O O O Nb O Nb O O O O O", "tags": "00000110011001011111111110001000100000011011111001110100100101001111111022111212111212111222212111111221221221112122111222122212221122221112211211111111111111111111111111", "positions_angstrom": [[9.438, 1.567, 7.48], [3.667, 6.087, 7.639], [10.252, 8.343, 5.86], [7.912, 2.169, 7.633], [0.241, 3.894, 8.761], [0.289, 6.762, 11.765], [2.507, 2.459, 13.123], [0.986, 3.529, 7.388], [6.335, 0.138, 7.394], [9.497, 6.406, 12.588], [5.586, 7.96, 11.653], [3.45, 8.221, 9.163], [4.907, 9.695, 5.503], [10.471, 0.498, 11.572], [9.073, 8.654, 8.359], [2.298, 5.175, 14.77], [8.468, 5.939, 13.78], [7.424, 0.409, 15.669], [0.332, 0.838, 18.983], [3.17, 7.893, 14.245], [1.606, 6.778, 12.654], [6.377, 6.884, 10.762], [4.046, 2.969, 12.738], [0.648, 5.381, 10.798], [9.94, 4.86, 9.734], [6.342, 1.71, 7.75], [2.511, 9.424, 8.573], [1.383, 8.343, 6.063], [7.53, 7.271, 13.874], [2.467, 2.821, 7.51], [5.47, 8.047, 7.443], [5.261, 2.635, 6.934], [4.44, 2.092, 11.439], [9.355, 0.16, 6.699], [1.267, 4.969, 6.714], [10.402, 2.577, 6.624], [9.43, 6.233, 9.1], [3.481, 10.419, 5.914], [10.253, 1.352, 8.874], [1.762, 10.334, 9.686], [5.465, 6.495, 9.492], [2.72, 5.62, 6.393], [3.051, 9.534, 13.785], [8.851, 4.107, 10.634], [5.917, 2.066, 9.248], [0.461, 3.897, 13.126], [0.16, 0.043, 13.169], [7.583, 8.795, 6.114], [6.082, 9.27, 6.579], [5.857, 1.692, 10.794], [1.993, 6.697, 14.265], [9.151, 7.716, 9.644], [2.229, 6.995, 5.629], [5.931, 0.069, 10.817], [9.071, 9.065, 6.77], [2.196, 9.582, 5.344], [7.205, 6.133, 19.067], [1.453, 8.596, 7.669], [3.56, 4.339, 5.726], [7.742, 7.685, 10.392], [3.37, 10.364, 7.555], [10.402, 7.941, 10.703], [4.518, 7.212, 8.452], [3.714, 2.834, 6.413], [9.425, 9.636, 13.672], [6.645, 5.397, 11.319], [5.592, 9.54, 12.047], [7.581, 4.128, 11.693], [1.546, 9.706, 13.218], [0.678, 0.953, 10.173], [4.079, 9.804, 12.56], [3.457, 1.497, 5.483], [0.283, 9.813, 22.629], [3.787, 2.039, 22.838], [9.651, 6.152, 17.792], [0.32, 8.313, 19.012], [5.401, 3.418, 20.778], [7.286, 0.567, 24.218], [7.304, 3.106, 19.074], [7.282, 9.813, 22.631], [2.633, 2.616, 15.901], [3.499, 3.512, 18.898], [2.029, 3.417, 21.037], [5.534, 6.974, 24.649], [8.952, 7.347, 19.252], [3.785, 0.566, 24.217], [9.106, 2.065, 19.372], [7.368, 10.1, 20.563], [2.234, 7.431, 18.861], [2.034, 8.404, 23.114], [9.034, 3.158, 23.134], [9.032, 4.532, 24.603], [2.035, 1.717, 24.653], [7.199, 4.652, 20.462], [5.534, 8.404, 23.114], [0.352, 9.865, 20.498], [1.924, 2.065, 19.47], [5.284, 2.221, 18.805], [5.584, 7.389, 19.44], [3.782, 4.828, 20.469], [3.823, 10.138, 20.538], [7.283, 5.824, 24.228], [3.783, 5.824, 24.228], [5.686, 8.256, 17.532], [9.033, 6.973, 24.649], [5.532, 9.778, 24.581], [5.662, 8.712, 21.034], [2.032, 4.532, 24.602], [5.535, 3.156, 23.134], [9.049, 0.74, 20.868], [4.704, 6.266, 15.869], [5.519, 0.492, 17.509], [0.284, 5.823, 24.227], [5.021, 2.91, 13.949], [3.782, 4.564, 22.648], [0.285, 0.567, 24.217], [7.398, 8.694, 19.077], [9.111, 5.657, 15.187], [1.991, 8.662, 20.959], [0.283, 4.565, 22.647], [5.534, 4.532, 24.602], [7.284, 4.566, 22.648], [0.238, 3.385, 19.064], [0.284, 2.042, 22.838], [9.037, 9.776, 24.582], [2.033, 6.973, 24.647], [1.996, 0.684, 20.924], [3.784, 7.287, 22.832], [0.283, 7.287, 22.83], [9.034, 8.403, 23.114], [5.493, 5.909, 20.902], [9.008, 3.409, 21.004], [2.036, 3.156, 23.134], [9.035, 1.716, 24.656], [7.284, 7.287, 22.831], [7.286, 2.042, 22.839], [9.19, 5.91, 20.607], [4.053, 6.104, 18.802], [0.297, 4.71, 20.583], [5.537, 1.716, 24.656], [2.035, 9.779, 24.582], [3.836, 8.605, 19.323], [9.083, 8.656, 20.97], [3.779, 9.812, 22.629], [3.642, 4.586, 16.782], [7.966, 0.511, 18.54], [5.811, 9.127, 15.25], [3.443, 4.372, 12.001], [0.172, 5.702, 16.369], [2.861, 8.179, 17.047], [7.949, 4.482, 13.222], [1.658, 3.784, 11.792], [5.178, 1.3, 15.47], [5.689, 0.684, 20.337], [5.201, 2.998, 16.963], [6.748, 9.942, 13.074], [3.476, 10.36, 15.069], [7.753, 9.093, 14.524], [1.233, 2.866, 14.805], [1.409, 2.382, 10.584], [1.9, 5.905, 20.297], [3.551, 1.009, 18.999], [7.023, 9.876, 17.266], [8.234, 8.601, 16.299], [4.439, 8.032, 16.084], [0.175, 3.752, 16.054], [0.769, 7.171, 15.21], [1.742, 5.785, 17.488], [0.316, 1.297, 14.226], [6.95, 2.646, 11.557]]}, "structure_after_r2SCAN": {"cell_angstrom": [10.5, 10.5, 30.0], "elements": "Si O O O O Si O Si O O O O O O O O Si O O O O Si Si O Si Si Si Si O O O O O O O O O Si O O O Si Si O O O Si O Si Si Si Si O O Si O O O O O O O Si Si O O Si Si O Si O O O O O O O Hf O O O O O O Hf Hf Hf Hf Hf Hf Hf O O Hf Hf Hf Hf Hf Hf Hf Hf Hf Hf O O O O O Hf O O O Hf O O Hf O O O O O O O O O O O O O Hf O O Hf O O O O O Hf O O O O O Dy O O O Nb O O Nb Dy O O O O Nb Nb O O O Nb O Nb O O O O O", "tags": "00000110011001011111111110001000100000011011111001110100100101001111111022111212111212111222212111111221221221112122111222122212221122221112211211111111111111111111111111", "positions_angstrom": [[9.438, 1.567, 7.48], [3.667, 6.087, 7.639], [10.252, 8.343, 5.86], [7.912, 2.169, 7.633], [0.241, 3.894, 8.761], [0.32, 6.747, 11.76], [2.546, 2.376, 13.126], [0.986, 3.529, 7.388], [6.335, 0.138, 7.394], [9.492, 6.374, 12.517], [5.674, 7.884, 11.742], [3.45, 8.221, 9.163], [4.907, 9.695, 5.503], [10.548, 0.485, 11.58], [9.073, 8.654, 8.359], [2.142, 5.04, 14.733], [8.508, 5.924, 13.763], [7.543, 0.116, 15.771], [0.466, 0.227, 19.21], [3.228, 7.753, 14.346], [1.599, 6.759, 12.708], [6.418, 6.856, 10.762], [4.125, 2.823, 12.85], [0.719, 5.392, 10.785], [9.985, 4.875, 9.755], [6.342, 1.71, 7.75], [2.511, 9.424, 8.573], [1.383, 8.343, 6.063], [7.574, 7.238, 13.926], [2.467, 2.821, 7.51], [5.47, 8.047, 7.443], [5.261, 2.635, 6.934], [4.516, 1.984, 11.513], [9.355, 0.16, 6.699], [1.267, 4.969, 6.714], [10.402, 2.577, 6.624], [9.43, 6.233, 9.1], [3.481, 10.419, 5.914], [10.253, 1.352, 8.874], [1.776, 10.348, 9.668], [5.459, 6.519, 9.509], [2.72, 5.62, 6.393], [3.069, 9.397, 13.825], [8.928, 4.083, 10.653], [5.903, 1.942, 9.27], [0.483, 3.788, 13.035], [0.213, -0.001, 13.169], [7.583, 8.795, 6.114], [6.082, 9.27, 6.579], [5.92, 1.61, 10.838], [1.991, 6.608, 14.316], [9.174, 7.718, 9.65], [2.229, 6.995, 5.629], [6.054, -0.01, 10.956], [9.071, 9.065, 6.77], [2.196, 9.582, 5.344], [7.346, 5.538, 19.301], [1.453, 8.596, 7.669], [3.56, 4.339, 5.726], [7.754, 7.699, 10.375], [3.37, 10.364, 7.555], [10.438, 7.936, 10.696], [4.518, 7.212, 8.452], [3.714, 2.834, 6.413], [9.409, 9.631, 13.602], [6.711, 5.349, 11.228], [5.568, 9.456, 12.137], [7.637, 4.098, 11.679], [1.537, 9.57, 13.3], [0.711, 0.979, 10.173], [4.001, 9.615, 12.504], [3.457, 1.497, 5.483], [0.42, 9.21, 22.838], [3.925, 1.436, 23.046], [9.636, 5.912, 17.751], [0.46, 7.745, 19.235], [5.532, 2.822, 20.982], [7.424, -0.037, 24.427], [7.424, 2.511, 19.28], [7.419, 9.209, 22.84], [2.625, 2.51, 15.94], [3.611, 2.93, 19.099], [2.177, 2.815, 21.243], [5.671, 6.37, 24.858], [9.074, 6.778, 19.455], [3.923, -0.038, 24.426], [9.23, 1.451, 19.56], [7.49, 9.501, 20.766], [2.352, 6.873, 19.055], [2.172, 7.801, 23.323], [9.172, 2.554, 23.342], [9.17, 3.928, 24.812], [2.173, 1.113, 24.862], [7.331, 4.034, 20.671], [5.672, 7.8, 23.322], [0.487, 9.273, 20.714], [2.063, 1.453, 19.675], [5.407, 1.649, 18.973], [5.708, 6.783, 19.632], [3.901, 4.224, 20.68], [3.963, 9.537, 20.75], [7.421, 5.22, 24.437], [3.921, 5.22, 24.436], [5.824, 7.629, 17.676], [9.171, 6.369, 24.858], [5.67, 9.174, 24.79], [5.814, 8.102, 21.231], [2.17, 3.928, 24.811], [5.673, 2.552, 23.343], [9.162, 0.145, 21.063], [4.704, 5.806, 15.924], [5.678, 0.02, 17.646], [0.421, 5.219, 24.436], [5.066, 2.618, 14.077], [3.92, 3.96, 22.857], [0.423, -0.037, 24.426], [7.496, 8.119, 19.226], [9.289, 5.596, 15.09], [2.139, 8.066, 21.16], [0.421, 3.961, 22.856], [5.671, 3.928, 24.811], [7.422, 3.962, 22.856], [0.375, 2.778, 19.262], [0.422, 1.438, 23.047], [9.175, 9.173, 24.791], [2.17, 6.369, 24.856], [2.139, 0.084, 21.132], [3.922, 6.684, 23.041], [0.421, 6.683, 23.039], [9.172, 7.799, 23.323], [5.6, 5.315, 21.082], [9.139, 2.811, 21.2], [2.174, 2.552, 23.342], [9.173, 1.112, 24.864], [7.421, 6.683, 23.04], [7.424, 1.438, 23.048], [9.387, 5.304, 20.724], [4.172, 5.507, 18.959], [0.452, 4.084, 20.792], [5.675, 1.112, 24.865], [2.173, 9.175, 24.791], [3.987, 8.008, 19.525], [9.193, 8.063, 21.164], [3.917, 9.208, 22.838], [3.774, 4.141, 17.057], [8.095, -0.083, 18.692], [5.859, 8.871, 15.573], [3.593, 4.275, 12.15], [0.252, 5.548, 16.374], [3.042, 7.764, 17.235], [7.942, 4.48, 13.211], [1.78, 3.761, 11.82], [5.372, 0.933, 15.557], [5.826, 0.084, 20.522], [5.29, 2.526, 17.162], [6.518, 9.894, 13.362], [3.554, 10.299, 15.02], [7.831, 9.104, 14.6], [1.273, 2.816, 14.809], [1.473, 2.393, 10.559], [2.033, 5.305, 20.446], [3.698, 0.408, 19.207], [7.087, 9.264, 17.444], [8.349, 8.342, 16.32], [4.542, 7.572, 16.219], [0.157, 3.614, 16.045], [0.885, 7.125, 15.368], [1.789, 5.422, 17.588], [0.36, 1.24, 14.219], [7.027, 2.605, 11.524]]}, "notes_on_the_results": {"known_limit": "Where our DFT code holds a lanthanide's 4f shell in the core, it uses pslibrary's PAW files with an added f projector. That projector was set by agreement with VASP, so a repeat in VASP isn't wholly independent. "}, "run_times": ["melt and quench of 2 cells with the learned potential PET-MAD, 64 runs (170 atoms): 2,602 to 6,623 s each on 4 vCPUs (AMD EPYC, Intel Xeon).", "r²SCAN relaxation in our DFT code, 128 runs (170 atoms): 112 to 731 s each on 16 vCPUs (AMD EPYC, Intel Xeon).", "HSE06 single point in our DFT code, 4 runs (170 atoms): 587 to 910 s each on 16 vCPUs (AMD EPYC, Intel Xeon)."]}